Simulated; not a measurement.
{"property": "adsorption energy", "adsorbate": "MeOH", "adsorbate_name": "methanol", "adsorbate_formula": "CH4O", "surface": "a free monolayer of MoS₂", "series": ["Adsorption of water and the alcohols, ROH, on a free monolayer of MoS₂, changing the group R", "Adsorption of MeOH on layered materials, changing the material"], "definition": "The energy of the slab with one adsorbate, less those of the relaxed clean slab and the free adsorbate, so that a negative one means binding. It has no zero-point, thermal or spin–orbit term.", "method": "Plane-wave PAW DFT, with a dipole correction and Gaussian smearing of 0.01 eV, extrapolated to none. r²SCAN+rVV10 relaxed the slabs at a cutoff of 570 eV with a shifted 2×2 mesh. rev-vdW-DF2, RPBE-D3, HSE06-D3 and ωB97M-V are self-consistent single points on those structures, at 510 eV (570 for ωB97M-V). D3 is the dftd3 library's, with zero damping for RPBE and Becke–Johnson damping for HSE06. The free adsorbate is in a box, at Γ. The DFT code's cutoffs are the middle of a smooth edge, and its single points have its search for lower electronic states. The slab's runs have no spin, and that with the adsorbate was tested for a magnetic state.", "slab": "The sheet has the bulk crystal's lattice, and one atom is held so that it can't drift. Its cell has 32 S and 16 Mo, and one adsorbate on one side, which is 0.72 per nm².", "search": "The learned potential PET-MAD with D3 proposed poses from 80 starts and 48 further moves. DFT took a few steps in 10 trials, and went on to relax 4. The search was for the whole molecule, and didn't look for its reactions, whose products may lie much lower. Starts were put in contact, so a barrier may lie between the gas and a structure here.", "known_errors": "Against 9 measured energies of hydrocarbons, N₂ and CO on graphite or graphene, r²SCAN+rVV10 passed our check. It missed them by 0.01 eV on average (3% of their mean), and changes between like cases by 0.02 eV (7%). The other methods' errors in the energies were 6% in rev-vdW-DF2 and 6% in RPBE-D3. No other layered crystal was checked, so this case counts as unchecked. In 76 adsorptions of molecules on silicon and, less often, its oxide and nitride, mostly weak ones, the mean differences from our values corrected to CCSD(T) were 8% (0.05 eV) for r²SCAN+rVV10, 10% for rev-vdW-DF2, 12% for ωB97M-V, 15% for RPBE-D3 and 17% for HSE06-D3. In 70 random cases, two searches that were at least as thorough as this one differed by over 0.05 eV in five (by up to 1.2 eV, or about 50%), and in a sixth only one of them found a minimum with the molecule whole. So a lower structure is missed in a few per cent or more. In 25 cases, 1.3 to 2 times the area moved the energy by 0.02 eV on average (1%), and 0.19 at most. In 27 cases on nine crystalline faces, a slab half as thick again moved it by 0.01 eV on average (1%) and 0.08 at most, but on rutile TiO₂(110) the thickness moved it by up to 0.3 eV (12%).", "adsorption_energy_eV": {"r²SCAN+rVV10": -0.24, "rev-vdW-DF2": -0.22, "RPBE-D3": -0.22, "HSE06-D3": -0.27, "ωB97M-V": -0.26}, "agreement": "The 5 functionals agree on the sign. They span 0.05 eV, or 21% of r²SCAN+rVV10's value.", "in_r²SCAN+rVV10": {"geometry": {"about": "A bond here is a distance within 0.4 Å of the sum of two covalent radii, or 0.3 Å with H.", "binding": "No atom of it is within bonding distance of the surface, and it has no ordinary hydrogen bond.", "pair_that_comes_nearest_to_a_bond_ang": {"adsorbate O to surface S": 3.22}, "height_of_its_lowest_O_over_the_outermost_S_ang": 2.69, "its_most_changed_bonds_free_and_adsorbed_ang": {"C–O": [[1.42, 1.422]], "C–H": [[1.095, 1.096], [1.088, 1.089], [1.095, 1.095]], "O–H": [[0.96, 0.961]]}, "largest_move_in_the_slab_but_for_H_ang": {"S": 0.01}, "shortest_distance_to_its_periodic_images_ang": 9.99}, "parts_of_the_energy_eV": {"straining_the_slab": 0.0, "straining_the_adsorbate": 0.0, "joining_the_two_in_those_shapes": -0.24}, "rVV10's_term_within_the_whole_eV": -0.14, "bader_charges_e": {"net_on_the_adsorbate's_atoms": 0.0}, "dipole_of_the_free_adsorbate_debye": 1.6, "shift_of_the_vacuum_level_on_adsorption_eV": -0.19, "vibrations": {"about": "Harmonic and unscaled. The slab is fixed. Modes against the surface are rough, and those under 100 cm⁻¹ aren't listed.", "free_per_cm": [3829, 3113, 3035, 2982, 1507, 1494, 1472, 1373, 1172, 1082, 1041, 301], "adsorbed_per_cm": [3807, 3108, 3038, 2980, 1501, 1485, 1465, 1365, 1167, 1076, 1031, 310, 108], "change_of_zero_point_energy_on_adsorption_eV": 0.02}, "other_relaxed_structures": [{"binding": "No atom of it is within bonding distance of the surface. It donates 1 hydrogen bond.", "energy_from_the_same_zero_eV": -0.2}], "structure": {"about": "In Å, from the slab's nearest atom, with z along the outward normal.", "cell_ang": [[12.693, 0.0, 0.0], [-6.346, 10.992, 0.0], [0.0, 0.0, 20.0]], "adsorbate": ["C -1.65 0.42 3.21", "O -1.67 -0.91 2.70", "H -1.36 0.44 4.27", "H -0.99 1.07 2.64", "H -2.67 0.80 3.12", "H -0.77 -1.25 2.72"], "nearest_atoms_of_the_slab": ["S 0.00 0.00 0.00", "S -1.59 2.75 0.00", "S -1.59 -2.75 0.00", "S -3.18 0.00 0.00", "S 1.58 -2.75 0.00", "S 1.58 2.75 0.00", "S -4.76 2.75 0.00", "Mo -1.59 0.92 -1.55", "Mo -0.01 -1.83 -1.55", "S -4.76 -2.75 0.01"]}}, "orbital_levels_from_the_vacuum_eV": {"about": "A thin slab's edges differ from a thick crystal's, and may be those of either face. An empty level within 1.2 eV of the vacuum is left out.", "r²SCAN+rVV10": {"clean_slab_over_the_whole_zone": {"highest_filled": -6.16, "lowest_empty": -4.4}, "free_adsorbate": {"highest_filled": -6.6}, "clean_slab_on_the_mesh": {"highest_filled": -6.19, "lowest_empty": -4.34}, "with_the_adsorbate_on_the_mesh": {"highest_filled": -5.99, "lowest_empty": -4.15, "shares_of_those_on_the_adsorbate": [0.01, 0.0]}}, "HSE06": {"clean_slab_over_the_whole_zone": {"highest_filled": -6.38, "lowest_empty": -4.23}, "free_adsorbate": {"highest_filled": -7.58}, "clean_slab_on_the_mesh": {"highest_filled": -6.44, "lowest_empty": -4.16}, "with_the_adsorbate_on_the_mesh": {"highest_filled": -6.26, "lowest_empty": -3.98, "shares_of_those_on_the_adsorbate": [0.0, 0.0]}}}, "runs_below": "They are those on the slab with its adsorbate, and any that ran out of memory. The references' had like inputs, and are left out with their warnings. The first steps were stopped after six on purpose, which the DFT code can call a failure.", "run_times": ["search for poses with the learned potential PET-MAD-S 1.6.0 and D3 (54 atoms): 570 s on 16 vCPUs (AMD EPYC).", "r²SCAN+rVV10 first steps from several poses in the DFT code, 3 runs (54 atoms): 261 to 489 s each on 8 vCPUs (AMD EPYC).", "r²SCAN+rVV10 relaxation, 4 runs (54 atoms): 50 to 238 s each on 8 vCPUs (AMD EPYC).", "r²SCAN+rVV10 forces at displaced structures, for vibrations, in the DFT code (54 atoms): 1,530 s on 8 vCPUs (AMD EPYC).", "r²SCAN+rVV10 single point, 3 runs (54 atoms): 423 to 516 s each on 8 vCPUs (AMD EPYC).", "rev-vdW-DF2 and RPBE single points (54 atoms): 55 s on 8 vCPUs (AMD EPYC).", "HSE06 single point (54 atoms): 16 s on one H200.", "ωB97M-V single point (54 atoms): 31 s on one H200."]}